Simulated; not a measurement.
{"formula": "Cu2CdGeTe2S2", "space_group": "Fmm2", "property": "elastic stiffness", "method": {"name": "r²SCAN, from the stresses under strains of about 1% with the atoms relaxed, at 0 K", "program": "dft", "known_error": "In our tests of r²SCAN on semiconductors and insulators without moments, the bulk modulus was typically 6% from the measured one (167 crystals), and the shear modulus 4%, mostly too high (57)."}, "notes": ["The constants are the independent ones, in Voigt's notation, with x along a and y in the plane of a and b.", "The first three moduli are a polycrystal's, as Hill's means of Reuss's and Voigt's bounds, and they give the sound speeds and the Debye temperature. The hydrostatic bulk modulus is a single crystal's, in the limit of zero pressure. The minimum conductivity is Cahill's estimate of what vibrations alone would carry in the same solid fully disordered, at high temperature, and isn't the crystal's.", "An elastically stable crystal can still have unstable vibrations.", "The values leave out spin–orbit coupling.", "The remaining notes are on the crystal's structure and ground state.", "r²SCAN puts Cu's and Ag's filled d levels too high, so such a compound's gap is typically 0.6 to 1.1 eV too narrow, and can close."], "structure": {"cell": {"a": 8.24, "b": 8.286, "c": 11.227}, "sites": [["Cu", "8b", 0.25, 0.25, 0], ["Cd", "4a", 0, 0, 0.2054], ["Ge", "4a", 0, 0, 0.716], ["Te", "8c", 0, 0.2394, 0.8628], ["S", "8d", 0.2224, 0, 0.5915]], "relaxed_in": "r²SCAN", "starting_structure": "a calculated one from the Open Quantum Materials Database"}, "values": {"bulk_modulus_GPa": 60.6, "shear_modulus_GPa": 24.3, "young_modulus_GPa": 64.3, "poisson_ratio": 0.32, "elastically_stable": true, "elastic_constants_GPa": {"C11": 100, "C12": 29.5, "C13": 52.2, "C22": 109, "C23": 46.9, "C33": 78.9, "C44": 31.8, "C55": 30.9, "C66": 14.9}, "density_g_per_cm3": 5.47, "hydrostatic_bulk_modulus_GPa": 60.6, "bulk_modulus_bounds_GPa": [60.6, 60.6], "shear_modulus_bounds_GPa": [22.4, 26.2], "universal_anisotropy_index": 0.84, "bulk_over_shear_modulus": 2.49, "young_moduli_along_x_y_z_GPa": [65.8, 81.3, 41.9], "linear_compressibilities_along_x_y_z_per_TPa": [5.26, 5.09, 6.17], "longitudinal_sound_speed_km_per_s": 4.12, "transverse_sound_speed_km_per_s": 2.11, "mean_sound_speed_km_per_s": 2.36, "debye_temperature_K": 244, "minimum_lattice_thermal_conductivity_W_per_m_K": 0.56}, "ground_state": {"method": "r²SCAN", "program": "dft", "energy_above_hull_meV_per_atom": 64, "magnetic_order": "none"}, "run_times": {"this_property": ["r²SCAN relaxation in a fixed cell for the elastic constants, 7 runs (8 atoms, 12×12×12 k-mesh): from 2.0 min (3 steps) to 7.0 min (7 steps) on 16 vCPUs (AMD EPYC), summing to 37 min.", "r²SCAN single point for the elastic constants (8 atoms, 12×12×12 k-mesh): 33 s on 16 vCPUs (AMD EPYC).", "Together these used 9.9 vCPU-hours."]}}